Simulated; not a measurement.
{"formula": "BaAgAuIn", "space_group": "R3m", "property": "plasma frequency and Fermi velocity", "method": {"name": "r²SCAN", "program": "The DFT code and BoltzTraP2 26.3.1", "known_error": "In our tests on 28 metals, its plasma frequencies missed the measured ones by 13% in the median and were mostly too high, most of all in the magnets Fe and FeSn, at 1.7 and 2.6 times the measured."}, "notes": ["BoltzTraP2 interpolated the bands from 550 irreducible k-points. The sums over the Fermi surface are at 300 K, without spin–orbit coupling. The plasma frequency is Drude's, unscreened. All electrons are taken to have one mean free path λ, which isn't calculated. Correlations that make electrons heavier are left out."], "structure": {"cell": {"a": 4.808, "c": 16.988}, "sites": [["Ba", "3a", 0, 0, 0], ["Ag", "3a", 0, 0, 0.1981], ["Au", "3a", 0, 0, 0.7992], ["In", "3a", 0, 0, 0.4976]], "relaxed_in": "r²SCAN", "starting_structure": "a calculated one from the Alexandria database"}, "values": {"plasma_frequency_eV": 4.93, "rms_fermi_velocity_1e5_m_per_s": 7.11, "resistivity_times_mean_free_path_1e-16_ohm_m2": 16.2, "lowest_plasma_frequency_eV": 2.09, "highest_plasma_frequency_eV": 5.86, "resistivity_times_mean_free_path_along_best_axis_1e-16_ohm_m2": 11.9, "resistivity_times_mean_free_path_along_worst_axis_1e-16_ohm_m2": 58.2}, "ground_state": {"method": "r²SCAN", "program": "dft", "energy_above_hull_meV_per_atom": 64, "magnetic_order": "none"}, "notes_on_the_results": {"notes": ["The plasma frequency is 5.86 eV in the ab plane and 2.09 along c, with a root mean square of 4.93. On their own k-mesh, these sums have 0.52 states per eV and atom at the Fermi level.", "The resistivity times λ is 11.9 × 10⁻¹⁶ Ω m² in the ab plane and 58.2 along c, with a harmonic mean of 16.2."]}, "run_times": {"this_property": ["r²SCAN single point with band energies, 4 runs (4 atoms, 448 k-points): from 15 s (bands at 80 k-points) to 34 s (bands at 320 k-points) on 4 vCPUs (AMD EPYC), summing to 1.7 min.", "r²SCAN single point with band energies (4 atoms, 448 k-points, bands at 550 k-points): 13 s on 16 vCPUs (AMD EPYC).", "BoltzTraP2, band interpolation and Boltzmann transport, 3 runs (4 atoms, 3 bands): from 11 s (80 irreducible k-points) to 11 s (550 irreducible k-points) on 4 vCPUs (AMD EPYC), summing to 33 s.", "Together these used 13 vCPU-minutes."]}}